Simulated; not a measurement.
{"formula": "Ni3RhCu2", "space_group": "C2/c", "property": "magnetocrystalline anisotropy and orbital moments", "method": {"name": "r²SCAN with spin–orbit coupling, in the projected form, by second variation, summed by tetrahedra, without the spins' canting", "program": "dft", "known_error": "On 20 ferromagnetic metals in our tests, given their measured structures and orders, it had the measured easy direction for 16 and the anisotropy constant within a factor of two for 10, but another order can reverse its sign. r²SCAN has no unique form for spins that can tilt. On 60 random magnets with small cells, in the DFT code but with smearing, older PAW data and coarser k-meshes, the spin–orbit part in its multicollinear form, which we trust less, differed from the projected form's by a median of 21%, and had the other sign for 6."}, "notes": ["The anisotropy field is 2K/M, the magnetic hardness is √(K/μ₀M²), and the bound on the energy product is for a coercivity as large as that field.", "The anisotropy is for 0 K, and includes the dipolar energy. We haven't tested the orbital moments against measurements.", "An element's sites are numbered as they come in the structure.", "The remaining notes are on the crystal's structure and ground state.", "r²SCAN can give a metal moments that are too large, or that the real one lacks, and can choose the wrong order."], "structure": {"cell": {"a": 12.357, "b": 5.058, "c": 4.399, "beta": 90.08}, "sites": [["Ni", "4e", 0, 0.1233, 0.25], ["Ni", "8f", 0.1679, 0.3732, 0.419], ["Rh", "4e", 0, 0.6288, 0.25], ["Cu", "8f", 0.1692, 0.1212, 0.9206]], "relaxed_in": "r²SCAN", "starting_structure": "a calculated one from the Alexandria database"}, "values": {"anisotropy_constant_MJ_per_m3": 0.35, "anisotropy_energy_meV_per_magnetic_atom": 0.038, "easy_axis": "[0.14 0 1]", "hard_axis": "b", "direction_is_clear_of_the_k_point_error": true, "anisotropy_field_T": 2.2, "magnetic_hardness_parameter": 1.66, "bound_on_the_energy_product_kJ_per_m3": 32, "spin_magnetisation_T": 0.4, "orbital_moments_μB": {"spins along [0.14 0 1]": {"Ni1": 0.051, "Ni2": 0.057, "Rh": 0.031}, "spins along [−0.92 0 1]": {"Ni1": 0.044, "Ni2": 0.065, "Rh": 0.021}}}, "ground_state": {"method": "r²SCAN", "program": "dft", "energy_above_hull_meV_per_atom": 58, "magnetic_order": "ferromagnetic"}, "notes_on_the_results": {"notes": ["Spin–orbit coupling is added to the collinear state by second variation. In r²SCAN the spin moments within atomic spheres are Ni1 0.63, Ni2 0.71, Rh 0.42, Cu 0.04 μB. The magnetic atoms are taken to be those of Ni1, Ni2 and Rh.", "The easiest direction is [0.14 0 1]. Spins along [−0.92 0 1] cost 0.0379 meV per magnetic atom more, and along b, the hardest, 0.0748. The barrier between the first two is K = 0.353 MJ/m³, to within about 0.121 from the k-points and how they are summed.", "In meV per magnetic atom, the energy along [−0.92 0 1] less that along [0.14 0 1] is made of +0.0116 from spin–orbit coupling in second variation with smearing, +0.0259 from removing the smearing and +0.0004 from the dipolar fields between the atoms (without a sample's shape). Half the change in each element's spin–orbit energy is Ni +0.0142, Rh −0.0159, Cu +0.0124. That splits what two elements cause together equally between them, and would add up to the first part if second order were exact. The shares leave out what removing the smearing adds, so they are at best a rough guide to which element causes the anisotropy.", "Orbital moments are means over a site's atoms, projected on orthogonalised (Löwdin) atomic orbitals, in second variation, and positive where parallel to the atom's spin.", "The dipolar part is summed over the spin density of the run without spin–orbit coupling. It leaves out each atom's field on itself, taking an atom to be all the points that lie nearest to it.", "In its projected form, r²SCAN sees the spin density only along the direction that is being tested, so a tilt of the spins away from that direction has no exchange field. Symmetry lets the spins cant when they lie along some of these directions. The projected form leaves out the energy of that canting, which can exceed the whole anisotropy, and reverse its sign.", "The finest k-mesh has 7,776 points. The directions' energies are summed on it by tetrahedra, which have no smearing but converge more slowly with the k-mesh. The density, the spin and orbital moments and the elements' shares have a Gaussian smearing of 0.1 eV. The PAW data and the cutoff, of 528 eV, are the defaults of the DFT code."]}, "run_times": {"this_property": ["r²SCAN single point (12 atoms, 288 k-points, spin-polarised): 39 s on 8 vCPUs (Intel Xeon).", "NumPy and SciPy, dipolar sum over the spin density: 5 s on 8 vCPUs (Intel Xeon).", "r²SCAN single point with force-theorem magnetic anisotropy, continued from the converged state, 2 runs (12 atoms, 288 k-points, spin-polarised): 9.8 min (2,304-point k-mesh for the non-self-consistent bands) and 28 min (7,776-point k-mesh for the non-self-consistent bands) on 8 vCPUs (Intel Xeon).", "Together these used 5.2 vCPU-hours."]}}